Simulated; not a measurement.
{"formula": "Ti2FeCoIr2In2", "space_group": "P-4m2", "property": "altermagnetism and spin splitting", "method": {"name": "r²SCAN", "program": "dft", "known_error": "Its classing of a given order agreed with a second analysis for all 137 antiferromagnets in our tests, so it is as sure as the calculated order and structure."}, "notes": ["In the calculated order, spins are opposed in all of the Co–Co pairs at 4.41 Å and in all of the Fe–Fe pairs at 4.41 Å. The real crystal's pattern can be another.", "The values leave out spin–orbit coupling.", "The remaining notes are on the crystal's structure and ground state.", "r²SCAN puts the magnetic metals Cr, Fe and Co too low in energy beside many of their compounds, so one that has been made can seem unstable, most of all where that element is among its competing phases.", "r²SCAN can give a metal moments that are too large, or that the real one lacks, and can choose the wrong order."], "caution": "The crystal's structure or ground state is in some doubt; see the notes after the results.", "structure": {"cell": {"a": 4.411, "c": 6.256}, "sites": [["Ti", "2g", 0, 0.5, 0.2494], ["Fe", "1a", 0, 0, 0], ["Co", "1c", 0.5, 0.5, 0.5], ["Ir", "1b", 0.5, 0.5, 0], ["Ir", "1d", 0, 0, 0.5], ["In", "2g", 0, 0.5, 0.748]], "relaxed_in": "r²SCAN", "starting_structure": "a calculated one from the Open Quantum Materials Database"}, "values": {"is_altermagnet": false, "largest_spin_moment_within_a_sphere_μB": 2.59}, "ground_state": {"method": "r²SCAN", "program": "dft", "energy_above_hull_meV_per_atom": 113, "magnetic_order": "antiferromagnetic", "kind_of_order_is_decided_in_this_method": false}, "notes_on_the_results": {"notes": ["It isn't an altermagnet, since a translation takes one spin's atoms to the other's, which makes the two spins' bands the same at every k-point. None of the orders that were searched is one.", "The remaining notes are on the crystal's structure and ground state.", "The magnetic order is undecided, since the lowest states are too close to rank with confidence."]}}